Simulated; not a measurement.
{"series": "Layers of Ru(Cp)* (Cp is cyclopentadienyl, C5H5), on the faces of conductors", "what_changes": "the face", "about": "These values are gathered from the members' own records, and the series may have further members that aren't given here. A pair of members is compared in the methods that have both. The methods disagree on it if two put it in opposite orders, each by more than any stated margin, and it's otherwise too close to tell if one is within that margin. Signs are counted likewise. A percentage is null where the mean size is within the margin. Agreement between methods doesn't show that they're right.", "quantities": [{"quantity": "the rise in the mean energy of a copy from a lone one to 1.5 a nm², with the layer's energy taken as linear between the calculated counts, in eV", "methods_and_checks": ["Plane-wave PAW DFT. rev-vdW-DF2 made the structures and vibrations, from starts that learned potentials proposed, and r²SCAN+rVV10, optB88-vdW and RPBE are single points on those structures. optB88-vdW is close kin to rev-vdW-DF2, so their agreement shows little. RPBE has no dispersion, so it binds large fragments too weakly, to the slab and to each other. A star marks what is adsorbed. Energies are electronic, with no zero-point energy unless they say so. PET-MAD ran with D3 dispersion. Each layer is the lowest that was found with every copy whole and touching the slab, and with no atom of the slab over about 1.8 Å from its site. It has to repeat with the cell, so an order that doesn't fit is missed. Copies may not come within bonding distance, of about 1.25 single bonds, except by metal, Si or B atoms, or as bare P. Nothing here tests a layer against breaking up, or against a compound of the film. Against the 7 densest layers seen in vacuum on Ru and Rh, the mean absolute error was 0.10 of a layer (17% of the mean size) in rev-vdW-DF2, 0.14 (23%) in r²SCAN+rVV10, 0.10 (17%) in optB88-vdW and 0.08 (14%) in RPBE. Ours end where one more molecule binds by under 30 kT, partly at assumed temperatures, and Cl's and Br's were 56% and 31% too dense in rev-vdW-DF2, though slow sticking may limit the measured ones. Against 2 measured falls of binding with coverage on Ru, the mean absolute error was 0.18 eV (41% of the mean size) in rev-vdW-DF2, 0.15 (34%) in r²SCAN+rVV10, 0.18 (40%) in optB88-vdW and 0.07 (16%) in RPBE. So rev-vdW-DF2 met our pass mark (20% in the layers, and 0.2 eV and 50% in the falls). No measured case was of a large ligand, or on Mo or a compound."], "members": [{"member": "CsCl-type RuSi(110)", "note": "Its own record lists doubts.", "rev-vdW-DF2": 0.03, "r²SCAN+rVV10": 0.03, "optB88-vdW": 0.02, "RPBE": 0.12}, {"member": "Ru(0001)", "rev-vdW-DF2": 0.03, "r²SCAN+rVV10": 0.05, "optB88-vdW": 0.03, "RPBE": 0.17}, {"member": "Ru(10-11)", "rev-vdW-DF2": 0.04, "r²SCAN+rVV10": 0.05, "optB88-vdW": 0.03, "RPBE": 0.1}, {"member": "Ru(10-15)", "rev-vdW-DF2": 0.11, "r²SCAN+rVV10": 0.13, "optB88-vdW": 0.1, "RPBE": 0.18}, {"member": "RuAl(100)", "note": "Its own record lists doubts.", "rev-vdW-DF2": -0.07, "r²SCAN+rVV10": -0.08, "optB88-vdW": -0.08, "RPBE": 0.01}, {"member": "RuAl(110)", "rev-vdW-DF2": 0.01, "r²SCAN+rVV10": 0.01, "optB88-vdW": -0.01, "RPBE": 0.09}], "agreement": {"margin": 0.03, "all methods but RPBE": {"on_each_member's_sign": {"agree": 2, "disagree": 0, "too_close_to_tell": 4}, "on_each_pair's_order": {"agree": 9, "disagree": 0, "too_close_to_tell": 6}}, "all methods": {"on_each_member's_sign": {"agree": 1, "disagree": 0, "too_close_to_tell": 5}, "on_each_pair's_order": {"agree": 8, "disagree": 0, "too_close_to_tell": 7}}, "r²SCAN+rVV10 against rev-vdW-DF2": {"on_each_member's_sign": {"agree": 3, "disagree": 0, "too_close_to_tell": 3}, "on_each_pair's_order": {"agree": 9, "disagree": 0, "too_close_to_tell": 6}, "mean_difference": 0.00667, "mean_absolute_difference_as_percent_of_the_mean_size": 20.7, "mean_absolute_difference_in_changes_between_members_as_percent_of_their_mean_size": 22.2}, "optB88-vdW against rev-vdW-DF2": {"on_each_member's_sign": {"agree": 2, "disagree": 0, "too_close_to_tell": 4}, "on_each_pair's_order": {"agree": 9, "disagree": 0, "too_close_to_tell": 6}, "mean_difference": -0.01, "mean_absolute_difference_as_percent_of_the_mean_size": 20.7, "mean_absolute_difference_in_changes_between_members_as_percent_of_their_mean_size": 10.1}, "RPBE against rev-vdW-DF2": {"on_each_member's_sign": {"agree": 2, "disagree": 0, "too_close_to_tell": 4}, "on_each_pair's_order": {"agree": 8, "disagree": 0, "too_close_to_tell": 7}, "mean_difference": 0.0867, "mean_absolute_difference_as_percent_of_the_mean_size": 179.3, "mean_absolute_difference_in_changes_between_members_as_percent_of_their_mean_size": 46.5}}}]}